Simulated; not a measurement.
{"formula": "Cs3Rb2PuO6", "space_group": "C2/m", "property": "relaxed structure and formation energy", "method": {"name": "r²SCAN", "program": "dft", "known_error": "On compounds of Pa to Cm in our tests, with or without rVV10, it missed over 50 measured formation enthalpies by 0.07 to 0.08 eV per atom and 147 volumes by 2.2% on average."}, "notes": ["A learned potential took the relaxation's first steps, and DFT finished it. No distortion of lower symmetry was looked for, except any that an order of spins or orbitals brings, so the crystal may be unstable against one.", "The values with spin–orbit coupling rest on a further run, with no atom moved and the spins started along c. All the others leave it out. With Pa to Cm we haven't tested the coupling's effect on the formation energy against measurement, and it can differ much between functionals and between programs.", "The hull is built from a list of measured and predicted phases of these elements, in the same method. Most of those were relaxed by a learned potential and then loosely by DFT, which in a few left the potential's cell as it was.", "In our tests the cohesive energies of Th to Cm missed by up to 1 eV per atom.", "The density takes Pu's mass number as 244.", "A label such as Cs1 counts that element's sites, in the structure's order.", "The formation energy is relative to bcc Cs, bcc Rb, distorted δ-Pu (not its usual form, antiferromagnetic in r²SCAN, unlike the real metal) and O₂ molecules.", "Our list of phases has no other structure of this formula, so none was compared.", "A partly filled 5f shell has several states in r²SCAN, and a calculation can end in one that is up to 0.1 eV per atom above the lowest, with another gap and another ranking of the magnetic orders.", "The moments on plutonium are the spins alone, without the orbital moment, which opposes the spin and is usually as large or larger. The real moments on plutonium, and their order, may be quite different, or they may vanish.", "Plutonium has no stable isotope, so this crystal is radioactive.", "With spin–orbit coupling a gap in r²SCAN is usually too narrow, so it needn't be nearer the real one than the gap without.", "r²SCAN can choose the wrong magnetic order, or give one to a crystal that really has none."], "caution": "Some of these results are doubtful; see the notes after them.", "structure": {"cell": {"a": 6.857, "b": 11.822, "c": 6.869, "beta": 108.78}, "sites": [["Cs", "2a", 0, 0, 0], ["Cs", "4g", 0, 0.3293, 0], ["Rb", "4h", 0, 0.1661, 0.5], ["Pu", "2d", 0, 0.5, 0.5], ["O", "4i", 0.3223, 0, 0.6873], ["O", "8j", 0.1801, 0.3798, 0.6781]], "relaxed_in": "r²SCAN", "before_relaxation": {"source": "a calculated one from the Alexandria database", "space_group": "C2/m", "cell": {"a": 6.944, "b": 12.014, "c": 6.957, "beta": 108.89}, "sites": [["Cs", "2a", 0, 0, 0], ["Cs", "4g", 0, 0.3329, 0], ["Rb", "4h", 0, 0.1667, 0.5], ["Pu", "2d", 0, 0.5, 0.5], ["O", "4i", 0.3224, 0, 0.6865], ["O", "8j", 0.1798, 0.3806, 0.6784]]}}, "values": {"formation_energy_eV_per_atom": -2.053, "energy_above_hull_meV_per_atom": 0, "cohesive_energy_eV_per_atom": 4.04, "band_gap_eV": 2.29, "gap_is_direct": false, "least_direct_gap_eV": 2.39, "density_g_per_cm3": 5.73, "volume_Å3_per_atom": 21.96, "magnetic_order": "ferromagnetic", "kind_of_order_is_decided_in_this_method": false, "net_moment_μB_per_formula_unit": 1.0, "formation_energy_with_spin_orbit_eV_per_atom": -2.106, "band_gap_with_spin_orbit_eV": 1.75, "dimensions_of_bonding": 3, "is_polar": false, "nearest_neighbours_Å": {"Pu–O": 2.02, "Rb–O": 2.89, "Cs–O": 2.91}, "neighbours": {"Cs1": "6 O (4 at 2.93 and 2 at 3.54 Å)", "Cs2": "6 O (2 at 2.91, 2 at 2.92 and 2 at 3.56 Å)", "Rb": "6 O (2 at 2.89, 2 at 2.90 and 2 at 2.93 Å)", "Pu": "6 O (4 at 2.02 and 2 at 2.04 Å) [PuO₆ octahedron]", "O1": "1 Pu at 2.04 Å, 3 Cs (2 at 2.91 and 1 at 3.54 Å) and 2 Rb at 2.93 Å", "O2": "1 Pu at 2.02 Å, 2 Rb at 2.89 and 2.90 Å and 3 Cs (1 at 2.92, 1 at 2.93 and 1 at 3.56 Å)"}, "shortest_distances_of_other_pairs_Å": {"Cs–Cs": 3.89, "Rb–Rb": 3.93, "Cs–Rb": 3.94, "Rb–Pu": 3.95, "Cs–Pu": 3.98}, "lowest_mixture_of_other_formulas": [{"formula": "Cs5PuO6", "space_group": "C2/m", "share_of_atoms": 0.6, "formation_energy_eV_per_atom": -2.05, "structure_is_from": "Alexandria"}, {"formula": "Rb5PuO6", "space_group": "C2/m", "share_of_atoms": 0.4, "formation_energy_eV_per_atom": -2.052, "structure_is_from": "Alexandria"}], "energy_above_that_mixture_meV_per_atom": -3}, "notes_on_the_results": {"notes": ["The lowest orders that were compared lie within 1 meV per magnetic atom of each other, so in this method the crystal would order only below about 10 K, if at all, unless other pairs of spins couple more strongly.", "The magnetic order is undecided, since the lowest states are too close to rank with confidence.", "The band gap runs from the top of the valence bands at the zone-boundary point k = (0.5, 0.5, −0.5) in the minority spin to the bottom of the conduction bands at the zone-boundary point k = (0, 0, 0.5) in the other. The least direct gap within one spin lies at the zone-boundary point k = (0.5, 0.5, −0.5). r²SCAN puts the filled 5f levels of plutonium too high and the empty ones too low, so the real gap may be much wider than r²SCAN's, as it was by 1.5 to 2 eV in our tests of three dioxides. Here k is in the reciprocal axes of the conventional cell."]}, "run_times": {"relaxation_and_ground_state": ["The learned potential PET-OMat, first guess at the structure, which DFT may not use (12 atoms): 6 s on 4 vCPUs (Intel Xeon).", "r²SCAN single point, 10 runs: from 6 s (12 atoms, 3×3×3 k-mesh, light settings) to 37 s (12 atoms, 32 k-points, spin-polarised) on 4 vCPUs (Intel Xeon), summing to 4.3 min.", "r²SCAN single point, 11 runs (spin-polarised): from 13 s (24 atoms, 18 k-points, light settings) to 90 s (24 atoms, 90 k-points) on 16 vCPUs (Intel Xeon), summing to 5.1 min.", "r²SCAN relaxation (12 atoms, 32 k-points, spin-polarised, 5 steps): 30 s on 16 vCPUs (Intel Xeon).", "r²SCAN single point with band energies, 2 runs (12 atoms, 180 k-points, spin-polarised): 28 s (bands at 13 k-points) and 39 s (bands at 69 k-points) on 16 vCPUs (Intel Xeon).", "r²SCAN single point with band energies (12 atoms, 3×3×3 k-mesh, bands at 11 k-points, spin-polarised): 34 s on 4 vCPUs (Intel Xeon).", "r²SCAN+SOC single point with band energies, 2 runs (12 atoms, 3×3×3 k-mesh): 45 s (bands at 11 k-points) and 5.8 min (with a search for the band edges over many further k-points) on 16 vCPUs (Intel Xeon).", "Together these used 3.9 vCPU-hours."]}}